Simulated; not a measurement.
{"formula": "Zr2TiZn3", "space_group": "P4/mmm", "property": "surface energy and work function", "of": {"face": "(1 0 0)", "terminations": ["Zr2Ti, with 3 Zn at 1.62 Å beneath it as cut", "3 Zn, with Zr2Ti at 1.62 Å beneath it as cut"]}, "method": {"name": "r²SCAN on a slab", "program": "dft", "known_error": "In our r²SCAN tests, work functions were 0.2 eV too low on average and up to 0.7 (37 faces of 16 crystals), and five elements' mean surface energies within 21% of measurement; compounds' are untested."}, "notes": ["The surface stress is rough: in our test on one face of a metal, it went from 0.8 to 1.9 N/m with the mesh and the thickness.", "The slab's two sides differ, so its energy and stress are their means, and any pair of numbers is in the order of the terminations.", "The slab is bare and stoichiometric. A learned potential (PET-OMat) chose its cut and starting positions, from which r²SCAN relaxed it, with its middle held. A reconstruction may have been missed, and no other thickness was tried."], "structure": {"cell": {"a": 3.244, "c": 9.852}, "sites": [["Zr", "2g", 0, 0, 0.3262], ["Ti", "1a", 0, 0, 0], ["Zn", "1d", 0.5, 0.5, 0.5], ["Zn", "2h", 0.5, 0.5, 0.1467]], "relaxed_in": "r²SCAN", "starting_structure": "a calculated one from the Alexandria database", "slab": {"atoms": 30, "thickness_A": 16.2, "surface_cell": {"a": 3.24, "b": 9.85, "gamma": 90.0}}}, "values": {"mean_surface_energy_J_per_m2": 2.07, "work_function_eV": [3.91, 4.25], "mean_tensile_surface_stress_averaged_over_directions_N_per_m": 2.7, "outer_atoms_move_out_from_slab_middle_A": [{"Zr": -0.04, "Ti": -0.11}, {"Zn": {"least": -0.02, "greatest": 0.15}}]}, "ground_state": {"method": "r²SCAN", "program": "dft", "energy_above_hull_meV_per_atom": 17, "magnetic_order": "none"}, "notes_on_the_results": {"notes": ["The cut breaks 25.0 Zr–Zn (2.86 to 2.90 Å), 12.5 Ti–Zn (2.71 Å), 9.4 Zn–Zn (3.24 Å), 6.3 Zr–Zr (3.24 Å) and 3.1 Ti–Ti (3.24 Å) bonds per nm², for the two new faces together.", "Another cut of this face gives 2.02 J/m²."]}, "run_times": {"this_property": ["The learned potential PET-OMat, first guess at the structure, which DFT may not use (6 atoms): 8 s on 4 vCPUs (AMD EPYC).", "The learned potential PET-OMat, screening and relaxations of candidate slabs, 3 runs (at most 112 atoms): from 31 s (1 face) to 2.5 min (14 faces) on 16 vCPUs, summing to 3.9 min.", "r²SCAN relaxation in a fixed cell, 5 runs (cell with vacuum): from 14 s (12 atoms, 144 k-points, 4 steps) to 3.0 min (60 atoms, 24 k-points, 7 steps) on 16 vCPUs, summing to 5.7 min.", "r²SCAN single point, 5 runs: from 29 s (6 atoms, 2,023 k-points) to 73 s (6 atoms, 2,244 k-points) on 4 vCPUs, summing to 3.8 min.", "r²SCAN single point, 4 runs: from 17 s (12 atoms, 1,020 k-points) to 2.1 min (60 atoms, 51 k-points, cell with vacuum) on 16 vCPUs (AMD EPYC), summing to 4.1 min.", "Together these used 3.9 vCPU-hours.", "These runs were for 5 cuts of its faces together."]}}